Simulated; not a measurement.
{"formula": "C10H16Cu3N10Zn", "space_group": "P-1", "property": "Bader charges", "method": {"name": "r²SCAN+rVV10, with Bader's analysis of the density", "program": "our DFT code", "known_error": "In our tests on over 100 crystals, our DFT code's and VASP's mean charges of an element differed by 0.01 e in the median, and by about 0.3 e at most, in perchlorates, where our DFT code's match a calculation with all the electrons."}, "notes": ["Sites are numbered by element in the order of the structure's list, and are given only where an element's atoms differ by 0.05 e or more.", "A Bader charge is not an oxidation state: in a salt it's usually smaller, and in an alloy it also counts how the atoms share the space.", "Our own script averages the atoms' charges, and gives any maximum of the density on a bond between two like atoms of a non-metal or metalloid to those atoms.", "The remaining notes are on the crystal's structure and ground state.", "Without a U, the gap in r²SCAN+rVV10 of a compound with moments on an open d shell can be several times too narrow.", "r²SCAN+rVV10 can choose the wrong magnetic order, or give one to a crystal that really has none."], "caution": "The crystal's structure or ground state is in some doubt; see the notes after the results.", "values": {"mean_charges_e": {"Cu": 0.8, "Zn": 1.36, "C": 0.59, "N": -1.35, "H": 0.24}, "charges_of_unlike_sites_e": {"Cu1": 1.08, "Cu2": 1.04, "Cu3": 0.68, "Cu4": 0.65, "C1": 0.33, "C2": 0.33, "C3": 0.81, "C4": 0.32, "C5": 0.34, "C6": 0.73, "C7": 0.82, "C8": 0.68, "C9": 0.8, "C10": 0.77, "N1": -1.53, "N2": -1.11, "N3": -1.11, "N4": -1.49, "N5": -1.13, "N6": -1.13, "N7": -1.42, "N8": -1.53, "N9": -1.52, "N10": -1.5, "H1": 0.05, "H2": 0.05, "H3": 0.04, "H4": 0.42, "H5": 0.05, "H6": 0.43, "H7": 0.42, "H8": 0.02, "H9": 0.44, "H10": 0.42, "H11": 0.04, "H12": 0.05, "H13": 0.46, "H14": 0.43, "H15": 0.41, "H16": 0.05}, "mean_basin_volumes_Å3": {"Cu": 12.5, "Zn": 11.4, "C": 10.5, "N": 17.0, "H": 5.1}}, "structure": {"cell": {"a": 8.417, "b": 9.877, "c": 10.796, "alpha": 87.14, "beta": 84.4, "gamma": 67.2}, "sites": [["Cu", "1a", 0, 0, 0], ["Cu", "1b", 0, 0, 0.5], ["Cu", "2i", 0.3362, 0.3206, 0.1808], ["Cu", "2i", 0.4578, 0.8427, 0.6655], ["Zn", "2i", 0.2987, 0.4124, 0.7321], ["C", "2i", -0.003, 0.7186, 0.4605], ["C", "2i", 0.0875, 0.6938, 0.9802], ["C", "2i", 0.1002, 0.4214, 0.2423], ["C", "2i", 0.1851, 0.6985, 0.4416], ["C", "2i", 0.2171, 0.7081, 0.0612], ["C", "2i", 0.2213, 0.9397, 0.721], ["C", "2i", 0.3488, 0.3161, 0.0039], ["C", "2i", 0.3952, 0.0983, 0.2323], ["C", "2i", 0.442, 0.2279, 0.494], ["C", "2i", 0.4998, 0.3868, 0.2444], ["N", "2i", 0.048, 0.5181, 0.7321], ["N", "2i", 0.0704, 0.1706, 0.0087], ["N", "2i", 0.0932, 0.156, 0.4555], ["N", "2i", 0.0798, 0.9946, 0.7669], ["N", "2i", 0.1896, 0.842, 0.4013], ["N", "2i", 0.2365, 0.8477, 0.0275], ["N", "2i", 0.3469, 0.0061, 0.2116], ["N", "2i", 0.3388, 0.3232, 0.8967], ["N", "2i", 0.384, 0.286, 0.5888], ["N", "2i", 0.4189, 0.5471, 0.7309], ["H", "2i", -0.0179, 0.6191, 0.4975], ["H", "2i", 0.0619, 0.2531, 0.6277], ["H", "2i", 0.06, 0.596, 0.0053], ["H", "2i", 0.0717, 0.1874, 0.3652], ["H", "2i", 0.1396, 0.6852, 0.8831], ["H", "2i", 0.1444, 0.1591, 0.0808], ["H", "2i", 0.1457, 0.1742, 0.9299], ["H", "2i", 0.1681, 0.7126, 0.1592], ["H", "2i", 0.1528, 0.8696, 0.3132], ["H", "2i", 0.2236, 0.1201, 0.4587], ["H", "2i", 0.2465, 0.6678, 0.5292], ["H", "2i", 0.2566, 0.6122, 0.3744], ["H", "2i", 0.2927, 0.8801, 0.0941], ["H", "2i", 0.31, 0.8423, 0.4017], ["H", "2i", 0.3149, 0.8354, 0.9472], ["H", "2i", 0.3403, 0.6137, 0.0501]], "relaxed_in": "r²SCAN+rVV10", "starting_structure": "a measured one from the Crystallography Open Database"}, "ground_state": {"method": "r²SCAN+rVV10", "program": "our DFT code", "energy_above_hull_meV_per_atom": 186, "magnetic_order": "ferromagnetic", "kind_of_order_is_decided_in_this_method": false}, "notes_on_the_results": {"notes": ["The remaining notes are on the crystal's structure and ground state.", "Its volume ends 6% smaller than in the measured structure from which it began.", "The magnetic order is undecided, since the lowest states are too close to rank with confidence."]}, "run_times": {"this_property": ["Our DFT code, r²SCAN+rVV10 single point with Bader charges (80 atoms, 64 k-points, spin-polarised): 4.2 min on 16 vCPUs (AMD EPYC)."]}}